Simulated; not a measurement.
{"formula": "Cu2ZnSiTe3S", "space_group": "Cm", "property": "point defect", "of": {"defect": "N on S's site"}, "method": {"name": "HSE06 supercell at one k-point, with the atoms held where r²SCAN left them after a search in PBEsol, and corrected for its size", "program": "VASP 6.6.1, with our DFT code for the band gap and the permittivities, and pydefect 0.10.1 for the correction", "known_error": "Only two deep acceptors' levels were checked, which were 0.06 and 0.13 eV deeper than measured."}, "notes": ["Charges from +1 to −1 were calculated, in a supercell of 48 atoms whose images lie 10.8 Å apart. There, at one mean-value k-point, away from Γ, VASP relaxed ten defect structures with PBEsol, and then, with r²SCAN, the best at each charge that the defect held. A relaxation stops, often at its first step in the second functional, once it is predicted to gain under 4 meV more in the first or 8 meV in the second, and that gain is counted. One that runs out of steps may have up to 50 meV left. The size correction (after Kumagai and Oba) uses a static permittivity of 11.8 to 12.3 by axis.", "Only the nearest neighbours are listed, so longer bonds may be left out.", "A shallow level's depth isn't the hybrid's own, since the model takes its mass and permittivity from the study in r²SCAN.", "The remaining notes are on the crystal's structure and ground state.", "r²SCAN puts Cu's and Ag's filled d levels too high, so such a compound's gap is typically 0.6 to 1.1 eV too narrow, and can close."], "caution": "Some of these results are doubtful; see the notes after them.", "values": {"host_band_gap_eV": 1.11, "stable_charges": [0, -1], "transition_levels": [{"charges": "0/-1", "above_valence_band_eV": 0.03, "below_conduction_band_eV": 1.07, "kind": "shallow acceptor"}]}, "structure": {"cell": {"a": 8.15, "b": 8.236, "c": 7.008, "beta": 124.71}, "sites": [["Cu", "4b", 0, 0.2234, 0], ["Zn", "2a", 0.4683, 0, 0.4627], ["Si", "2a", 0.0046, 0, 0.4626], ["Te", "2a", 0.6222, 0, 0.2084], ["Te", "4b", 0.12, 0.2422, 0.7334], ["S", "2a", 0.1074, 0, 0.2331]], "relaxed_in": "r²SCAN", "starting_structure": "a calculated one from the Open Quantum Materials Database"}, "ground_state": {"method": "r²SCAN", "program": "our DFT code", "energy_above_hull_meV_per_atom": 48, "magnetic_order": "none"}, "notes_on_the_results": {"notes": ["VASP then ran HSE06 on two of the defect's structures and on the perfect cell, with the atoms held. Those are the states that were stable in r²SCAN or might become so, and the hybrid hasn't tested any other charge. The valence-band top is the perfect cell's highest level, moved by r²SCAN's step from its k-point to the true top, and the gap of 1.1 eV is HSE06's by our DFT code. These values leave out spin–orbit coupling, which narrows the ground state's gap by 0.06 eV.", "As the Fermi level rises through the gap, the defect's charge goes from 0 to −1. (0/−1) is shallow: no deeper state of its hole was found, and a hydrogen-like model with a calculated band mass of 0.35 free-electron masses binds it by roughly 0.033 eV. No positive state was found to be stable in the gap.", "Counting from the valence-band top, the study from r²SCAN's energies, in the same gap, has (0/−1) shallow, about 0.033 eV from the valence-band top by a hydrogen-like model.", "At a charge of −1, it has 1 Si at 1.70 Å, 2 Cu at 1.99 Å and 1 Zn at 2.00 Å, where S had 1 Si at 2.20 Å, 2 Cu at 2.28 Å and 1 Zn at 2.42 Å.", "At a charge of −1 at least one starting structure didn't settle, or rearranged the whole cell, and is left out."]}, "run_times": {"this_property": ["Our DFT code, r²SCAN single point (8 atoms, 60 k-points): 8 s on 4 vCPUs (Intel Xeon 6975P-C).", "Our DFT code, HSE06 single point with band energies (8 atoms, 75 k-points, bands at 3 k-points): 1.8 min on 16 vCPUs (AMD EPYC).", "Our DFT code, r²SCAN single point with band energies (8 atoms, 100 k-points, bands at 4 k-points): 17 s on 4 vCPUs (Intel Xeon Platinum 8488C).", "Our DFT code, r²SCAN DFPT Γ-point phonons, permittivity and Born charges with their ground state (8 atoms, 200 k-points, further k-points of its own for the field's response): 2.2 min on 16 vCPUs (AMD EPYC).", "pydefect, finite-size charge corrections, 10 runs: 2 s each on 4 vCPUs, summing to 20 s.", "Its runs, timed or not, include those on the perfect crystal, and the semilocal search for the defect's structures."]}}